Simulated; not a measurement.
{"formula": "Y2Ni4AuGe3", "space_group": "P-4m2", "property": "optical response and colour of a metal", "method": {"name": "r²SCAN", "program": "dft", "known_error": "In our tests on 21 metals, its reflectance near 633 nm missed the measured one by 4 percentage points in the median, but by 19 to 28 in copper, TiN and AuAl₂, and in an earlier test by 38 in VN."}, "notes": ["The spectrum is that of independent particles, without local fields or spin–orbit coupling. The free electrons' damping isn't calculated, but taken as 0.1 eV. The transitions between bands are smeared by 0.1 eV, and their lifetimes, which would smooth peaks and dips, are left out.", "A reflectance is a flat surface's at normal incidence, and the colour is that of its mirror reflection in daylight. They and ε are means over polarisations. The film is free-standing and has that mean ε, and the sunlight is AM1.5G. The sphere is far smaller than the wavelength, and a value for a range is a mean over photon energy. The dip is the lowest clear local minimum from 390 to 750 nm, and its place is only rough.", "The lowest plasmon is taken as the first energy at which ε₁ rises through zero with an ε₂ under 2, or under 5 if that zero is sharp. The strongest peak of energy loss can lie far higher. Over 8 eV ε₁ often grazes zero, so the plasmon can be many eV wide, and another zero could have counted. Its energy hasn't been tested against measurement."], "structure": {"cell": {"a": 4.065, "c": 9.823}, "sites": [["Y", "2g", 0, 0.5, 0.2461], ["Ni", "1a", 0, 0, 0], ["Ni", "1b", 0.5, 0.5, 0], ["Ni", "2g", 0, 0.5, 0.6438], ["Au", "1c", 0.5, 0.5, 0.5], ["Ge", "1d", 0, 0, 0.5], ["Ge", "2g", 0, 0.5, 0.8761]], "relaxed_in": "r²SCAN", "starting_structure": "a calculated one from the Alexandria database"}, "values": {"unscreened_plasma_energy_of_free_electrons_eV": 4.53, "least_unscreened_plasma_energy_over_polarisations_eV": 3.73, "polarisation_of_plasmon_and_onset": "across c", "lowest_plasmon_eV": 15.18, "interband_onset_eV": null, "reflectance_percent": {"450 nm": 45, "550 nm": 56, "633 nm": 56, "650 nm": 55}, "permittivity_at_633_nm": {"ε1": -3.3, "ε2": 18}, "dip_in_reflectance": {"wavelength_nm": 400, "reflectance_percent": 36}, "interband_ε2": {"0.5 eV": 69, "0.75 eV": 40, "1 eV": 24, "1.25 eV": 18, "1.5 eV": 15, "2 eV": 17, "3 eV": 7.6, "5 eV": 8.1}, "plasmonic_quality_−ε1/ε2_at_633_nm": 0.19, "colour_CIELAB": {"L*": 79, "a*": -3, "b*": 11, "C*": 11}, "sunlight_absorbed_by_an_opaque_piece_percent": 40, "daylight_through_a_10_nm_film_percent": 31, "width_of_hyperbolic_range_eV": 0.0, "absorption_of_a_small_sphere_in_water_um2_per_um3": {"400 to 700 nm": 23, "700 to 1350 nm": 7.0}, "mean_interband_ε2_from_800_to_2500_nm": 30}, "ground_state": {"method": "r²SCAN", "program": "dft", "energy_above_hull_meV_per_atom": 79, "magnetic_order": "none"}, "notes_on_the_results": {"notes": ["The free electrons' plasma energy is 4.53 eV (4.9 across c and 3.7 along c). The plasmon is given for light polarised across c, where the crystal conducts best. That polarisation's ε₁ first rises through zero at 1.75 eV, but with an ε₂ of 16 that is too damped to count as a plasmon. The lowest zero that is sharp, or has little loss, is the plasmon at 15.18 eV.", "Up to 8 eV, the mean ε₂ of the transitions between bands has a local peak of 9.6 at 3.7 eV. For light polarised across c, the ε₂ of the transitions between bands is already over 1 at 0.3 eV, the lowest energy that is looked at, so no onset is given. A clear window, in which it stays under 1 just above the plasmon, is looked for only where the plasmon lies under 5 eV.", "The absorption of a small sphere of it in water has no strong, clear peak between 0.5 and 5 eV, but rises to 51 μm² per μm³ by 5 eV. The sphere's plasmon needs ε₁ near −3.5 and a small ε₂.", "From 2.83 eV to 3.05 eV, ε₁ is negative for one polarisation and positive for another, and that is the widest of several such stretches. But to count as hyperbolic it has to be larger in size than ε₂ in both, and no such range is 0.05 eV wide. Within that stretch it comes nearest at 2.90 eV, where ε is −1.2 + 8.5i across c and 0.97 + 6.2i along c."]}, "run_times": {"this_property": ["r²SCAN single point with independent-particle optics (10 atoms, 384 k-points, 192-point k-mesh for the optics, 161 bands, k·p interpolation between the k-points): 3.0 min on 4 vCPUs (Intel Xeon)."]}}